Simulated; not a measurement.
{"formula": "Fr2EuF4", "space_group": "I4/mmm", "property": "optical response and colour of a metal", "method": {"name": "r²SCAN", "program": "dft", "known_error": "In our tests on 21 metals, its reflectance near 633 nm missed the measured one by 4 percentage points in the median, but by 19 to 28 in copper, TiN and AuAl₂, and in an earlier test by 38 in VN."}, "notes": ["The spectrum is that of independent particles, without local fields or spin–orbit coupling. The free electrons' damping isn't calculated, but taken as 0.1 eV. The transitions between bands are smeared by 0.1 eV, and their lifetimes, which would smooth peaks and dips, are left out.", "A reflectance is a flat surface's at normal incidence, and the colour is that of its mirror reflection in daylight. They and ε are means over polarisations. The film is free-standing and has that mean ε, and the sunlight is AM1.5G. The sphere is far smaller than the wavelength, and a value for a range is a mean over photon energy.", "These are the figures of the magnetic order that is given, and can change much with that order. The plasma energy and colour can be far off if the moments are false. r²SCAN misplaces the f levels of Eu, so the transitions from or to them are unreliable.", "The lowest plasmon is taken as the first energy at which ε₁ rises through zero with an ε₂ under 2, or under 5 if that zero is sharp. The strongest peak of energy loss can lie far higher.", "The remaining notes are on the crystal's structure and ground state.", "Nearly all the compounds of Fr from which the hull is built are copies of like elements' compounds, so a missing competing phase is likelier than usual.", "r²SCAN can make the volume of a compound of divalent Eu 5% too small.", "r²SCAN can choose the wrong magnetic order in a metal."], "caution": "The crystal's structure or ground state is in some doubt; see the notes after the results.", "structure": {"cell": {"a": 4.767, "c": 15.355}, "sites": [["Fr", "4e", 0, 0, 0.35], ["Eu", "2a", 0, 0, 0], ["F", "4c", 0, 0.5, 0], ["F", "4e", 0, 0, 0.1559]], "relaxed_in": "r²SCAN", "starting_structure": "a guess, made by putting other elements into another crystal's structure, with its cell estimated from like compounds, by learned potentials and a fit to DFT's volumes"}, "values": {"unscreened_plasma_energy_of_free_electrons_eV": 1.06, "least_unscreened_plasma_energy_over_polarisations_eV": 0.98, "polarisation_of_plasmon_and_onset": "across c", "lowest_plasmon_eV": 0.68, "interband_onset_eV": 2.54, "width_of_clear_window_above_plasmon_eV": 1.86, "reflectance_percent": {"450 nm": 5, "550 nm": 6, "633 nm": 5, "650 nm": 5}, "permittivity_at_633_nm": {"ε1": 2.3, "ε2": 0.48}, "interband_ε2": {"0.5 eV": 0.1, "0.75 eV": 0.08, "1 eV": 0.08, "1.25 eV": 0.11, "1.5 eV": 0.19, "2 eV": 0.37, "3 eV": 0.32, "5 eV": 0.04}, "colour_CIELAB": {"L*": 29, "a*": -8, "b*": 4, "C*": 9}, "sunlight_absorbed_by_an_opaque_piece_percent": 94, "daylight_through_a_10_nm_film_percent": 95, "width_of_hyperbolic_range_eV": 0.0, "absorption_of_a_small_sphere_in_water_um2_per_um3": {"400 to 700 nm": 4.1, "700 to 1350 nm": 0.95}, "mean_interband_ε2_from_800_to_2500_nm": 0.11}, "ground_state": {"method": "r²SCAN", "program": "dft", "energy_above_hull_meV_per_atom": 2, "magnetic_order": "ferromagnetic", "kind_of_order_is_decided_in_this_method": false}, "notes_on_the_results": {"notes": ["The free electrons' plasma energy is 1.06 eV (1.1 across c and 1.0 along c). The plasmon is given for light polarised across c, where the crystal conducts best. With the transitions between bands, the lowest plasmon lies at 0.68 eV, where that polarisation's ε₁ rises through zero and ε₂, with the free electrons' part, is 0.46. By axis, the lowest plasmons are: 0.68 eV across c and 0.59 eV along c.", "Up to 8 eV, the mean ε₂ of the transitions between bands has local peaks of 0.54 at 1.9 eV and 0.95 at 2.6 eV. For light polarised across c, the ε₂ of the transitions between bands first reaches 1 at 2.54 eV. It stays under 1 from the plasmon up to 2.54 eV, which is a clear window of 1.86 eV.", "Between 0.5 and 5 eV, a small sphere of it in water absorbs with its most prominent peak at 2.72 eV, where its cross-section for each volume is 7.9 μm² per μm³ and ε is 2.0 + 0.98i for the polarisation that absorbs most. The sphere's plasmon needs ε₁ near −3.5 and a small ε₂.", "From 0.60 eV to 0.67 eV, ε₁ is negative for one polarisation and positive for another. But to count as hyperbolic it has to be larger in size than ε₂ in both, and no such range is 0.05 eV wide. Within that stretch it comes nearest at 0.63 eV, where ε is −0.43 + 0.55i across c and 0.31 + 0.47i along c.", "The remaining notes are on the crystal's structure and ground state.", "The magnetic order is undecided, since the lowest states are too close to rank with confidence.", "r²SCAN puts europium's filled 4f states too high, which often closes a gap, and then makes its magnetic order unreliable. In that functional the crystal's electrons nearly fill whole bands, so the real one may well be a semiconductor.", "Spin–orbit coupling takes the ground state's density of states at the Fermi level from 0.40 to 0.00 per eV per atom."]}, "run_times": {"this_property": ["r²SCAN single point with independent-particle optics (7 atoms, 576 k-points, 61 empty bands, k·p interpolation between the k-points, spin-polarised): 39 min on 4 vCPUs (Intel Xeon)."]}}